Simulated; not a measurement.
{"formula": "CsRhF6", "space_group": "R-3", "property": "electric field gradients and quadrupole couplings", "method": {"name": "r²SCAN", "program": "dft", "known_error": "In our tests on 74 crystals, none a known magnet or with a U, 83 quadrupole couplings lay typically 10% from the measured ones, but small ones can be far off, and in four salts with nearly degenerate d orbitals Fe's Mössbauer splittings were mostly 1.6 to 3 times too large."}, "notes": ["The gradients are for atoms at rest. Vzz is the tensor's principal value of largest size. A coupling is the size of eQVzz/h, for the isotope's tabulated quadrupole moment Q (Stone, IAEA, INDC(NDS)-0833, 2021).", "The remaining notes are on the crystal's structure and ground state.", "r²SCAN can choose the wrong magnetic order, or give one to a crystal that really has none."], "caution": "Some of these results are doubtful; see the notes after them.", "values": {"sites": {"Cs": {"Vzz_1e21_V_per_m2": 2.34, "asymmetry": 0.96, "Vzz_axis": "at 74° to its shortest bond (to F)", "isotope": "133Cs", "quadrupole_coupling_size_MHz": 0.194, "highest_NQR_line_MHz": 0.038}, "Rh": {"Vzz_1e21_V_per_m2": 24.4, "asymmetry": 0.31}, "F": {"Vzz_1e21_V_per_m2": 18.0, "asymmetry": 0.48}}}, "structure": {"cell": {"a": 7.808, "c": 7.922}, "sites": [["Cs", "3a", 0, 0, 0], ["Rh", "3b", 0, 0, 0.5], ["F", "18f", 0.0466, 0.2144, 0.6364]], "relaxed_in": "r²SCAN", "starting_structure": "a guess, made by putting other elements into another crystal's structure, and relaxing or resizing it with learned potentials"}, "ground_state": {"method": "r²SCAN", "program": "dft", "energy_above_hull_meV_per_atom": 0, "magnetic_order": "antiferromagnetic"}, "notes_on_the_results": {"notes": ["The gradients are those of the magnetic state, whose order, uneven filling of the orbitals or slight distortion can give a site a gradient or an asymmetry that the structure's symmetry forbids. Where it makes a site's atoms differ, the largest is given. Vzz runs from +16.7 to +18.0 at F. An NQR line leaves out the hyperfine field of that order, which would split it.", "Where the asymmetry is near 1, Vzz's sign and axis say little.", "The remaining notes are on the crystal's structure and ground state.", "The pattern of the opposed spins is in doubt, since the order that was lowest in rougher runs seems to lack a change of structure by which the ground state gained.", "In its magnetic order, a distortion strains the crystal by up to 1.4% and shifts atoms by up to 0.05 Å, which is averaged out in the structure that is given.", "Without a U, the gap in r²SCAN of a compound with moments on an open d shell can be several times too narrow.", "The ground state leaves out spin–orbit coupling, which is strong on Rh, and can change or remove the moments, and with them the order and any gap."]}, "run_times": {"this_property": ["r²SCAN single point with electric field gradients (16 atoms, 216 k-points, spin-polarised): 49 s on 16 vCPUs (Intel Xeon)."]}}